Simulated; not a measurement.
{"material": "Al(001) on CoSi(110) (FeSi structure)", "family": "metal films on ceramics with which they would react", "design": {"metal": "Al(001)", "substrate": "CoSi(110)"}, "interface": "Al(001) on CoSi(110) (FeSi structure)", "metal_structure": "fcc", "model": "A clean film on a clean face, at 0 K. It is strained to a common cell with at least six of its atoms to a layer, and never to a smaller one or a multiple of that, even where the two lattices match, so it usually meets the face at many different sites. The work of adhesion is the work to part them, or twice the metal's surface energy if that is less. The contact angle follows from it by the Young–Dupré equation.", "method": "r²SCAN+rVV10 with PAW at 450 eV, in the DFT code. The learned potential PET-MAD searched for the face's reconstruction and the film's placing, and DFT relaxed the lowest that it found, with the ceramic's lower half held and the film's outer layers rigid. There is no dipole correction. Each material's crystal and surface energy, and an insulator's band edges, were calculated once beforehand, and aren't among this design's timed runs.", "check_against_measurements": {"summary": "This method failed its check. On 45 pairs that would react, changes in the work of adhesion were 1.3 J/m² from those of liquid drops, mostly read at second hand, where 0.45 was allowed and predicting none gives 0.94. Under half of the large changes had the right sign. The drops' works were divided by 0.78, for temperature. A real drop lies on the products of its reaction, while this film lies on the unreacted crystal. The angle was not scored, and the height and any barrier are unchecked.", "properties": {}}, "caution": "Some of these results are doubtful; see the notes after them.", "work_of_adhesion_J_per_m2": 2.39, "work_to_part_J_per_m2": 2.59, "work_to_part_before_sides_relax_J_per_m2": 3.3, "work_to_part_by_PET_MAD_J_per_m2": 2.15, "given_back_as_sides_relax_J_per_m2": {"film": 0.52, "ceramic": 0.19}, "contact_angle_degrees": 0, "metal_surface_energy_J_per_m2": 1.2, "ceramic_surface_energy_mean_of_both_faces_J_per_m2": 2.45, "first_layer_above_highest_ceramic_atom_angstrom": 1.28, "first_layer_to_nearest_ceramic_atom": {"Al–Si": {"least_angstrom": 2.35, "mean_angstrom": 2.55, "film_atoms": 10, "film_atoms_near_the_least": 8, "near_means_within_angstrom": 0.35}, "Al–Co": {"least_angstrom": 2.35, "mean_angstrom": 2.54, "film_atoms": 10, "film_atoms_near_the_least": 9, "near_means_within_angstrom": 0.35}}, "in_the_top_angstrom_of_a_cell_of_the_bare_face": "2 Si and 1 Co", "area_angstrom2": 81.2, "film_principal_strains": [0.0405, -0.019], "angle_as_laid_between_film_shortest_in_plane_bond_and_face_shortest_repeat_degrees": 25.2, "k_mesh": [4, 2, 1], "crystals": ["CoSi is indexed in P213, with a = 4.376 Å, as DFT relaxed it. It started from the Crystallography Open Database's entry 1010036, which PET-MAD relaxed first."], "structure_relaxed_by_PET_MAD": {"cell_angstrom": [[-6.188, 0.0, 0.0], [0.0, -13.127, 0.0], [0.0, 0.0, 27.392]], "elements": ["Si", "Si", "Si", "Co", "Co", "Co", "Si", "Si", "Si", "Co", "Co", "Co", "Co", "Co", "Co", "Co", "Co", "Co", "Si", "Si", "Si", "Si", "Si", "Si", "Si", "Si", "Si", "Co", "Co", "Co", "Si", "Si", "Si", "Co", "Co", "Co", "Co", "Co", "Co", "Co", "Co", "Co", "Si", "Si", "Si", "Si", "Si", "Si", "Si", "Si", "Si", "Co", "Co", "Co", "Si", "Si", "Si", "Co", "Co", "Co", "Co", "Co", "Co", "Co", "Co", "Co", "Si", "Si", "Si", "Si", "Si", "Si", "Al", "Al", "Al", "Al", "Al", "Al", "Al", "Al", "Al", "Al", "Al", "Al", "Al", "Al", "Al", "Al", "Al", "Al", "Al", "Al", "Al", "Al", "Al", "Al", "Al", "Al", "Al", "Al", "Al", "Al", "Al", "Al", "Al", "Al", "Al", "Al", "Al", "Al", "Al", "Al"], "positions_angstrom": [[-2.959, -6.095, 5.5], [-2.959, -1.719, 5.5], [-2.959, -10.471, 5.5], [-2.418, -8.262, 6.094], [-2.418, -3.887, 6.094], [-2.418, -12.638, 6.094], [-0.535, -7.01, 6.042], [-0.535, -2.634, 6.042], [-0.535, -11.386, 6.042], [-0.067, -4.866, 6.728], [-0.067, -0.49, 6.728], [-0.067, -9.242, 6.728], [-4.607, -7.004, 6.892], [-4.607, -2.628, 6.892], [-4.607, -11.379, 6.892], [-2.205, -6.088, 7.656], [-2.205, -1.712, 7.656], [-2.205, -10.463, 7.656], [-4.101, -4.767, 7.426], [-4.101, -0.392, 7.426], [-4.101, -9.143, 7.426], [-1.541, -8.329, 8.167], [-1.541, -3.953, 8.167], [-1.541, -12.705, 8.167], [-6.16, -6.151, 8.536], [-6.16, -1.776, 8.536], [-6.16, -10.527, 8.536], [-5.522, -8.279, 9.136], [-5.522, -3.904, 9.136], [-5.522, -12.655, 9.136], [-3.682, -6.968, 9.112], [-3.682, -2.592, 9.112], [-3.682, -11.343, 9.112], [-3.094, -4.831, 9.768], [-3.094, -0.456, 9.768], [-3.094, -9.207, 9.768], [-1.541, -7.013, 10.041], [-1.538, -2.644, 10.04], [-1.533, -11.396, 10.026], [-5.298, -6.091, 10.686], [-5.293, -1.717, 10.667], [-5.287, -10.478, 10.663], [-0.971, -4.786, 10.67], [-0.964, -0.409, 10.654], [-0.961, -9.155, 10.644], [-4.646, -8.32, 11.262], [-4.65, -3.955, 11.246], [-4.639, -12.704, 11.272], [-3.103, -6.15, 11.665], [-3.087, -1.757, 11.631], [-3.114, -10.544, 11.603], [-2.442, -8.286, 12.161], [-2.441, -3.906, 12.204], [-2.437, -12.661, 12.185], [-0.557, -6.955, 12.304], [-0.557, -2.587, 12.254], [-0.524, -11.351, 12.226], [-0.023, -4.817, 12.906], [0.015, -0.448, 12.861], [0.021, -9.213, 12.827], [-4.634, -7.048, 13.179], [-4.615, -2.642, 13.1], [-4.609, -11.413, 13.202], [-2.191, -6.092, 13.856], [-2.199, -1.664, 13.808], [-2.163, -10.468, 13.677], [-4.094, -4.797, 13.701], [-4.067, -0.412, 13.798], [-4.047, -9.204, 13.751], [-1.54, -8.367, 14.198], [-1.612, -3.895, 14.336], [-1.45, -12.558, 14.262], [-6.237, -15.08, 14.908], [-3.83, -15.767, 15.45], [-8.345, -13.88, 16.218], [-6.101, -18.738, 15.285], [-9.383, -18.193, 16.056], [-6.254, -23.419, 15.069], [-4.755, -21.019, 15.747], [-8.129, -20.428, 16.27], [-5.461, -25.784, 15.808], [-9.384, -24.223, 15.728], [-8.83, -15.919, 17.932], [-6.243, -14.626, 17.726], [-3.929, -13.141, 17.994], [-7.483, -18.44, 17.944], [-5.134, -17.185, 17.685], [-8.829, -22.508, 17.868], [-6.294, -21.162, 17.974], [-3.894, -19.819, 18.038], [-7.53, -25.018, 17.874], [-5.131, -23.674, 17.654], [-6.948, -16.505, 19.898], [-4.473, -15.192, 19.898], [-8.186, -13.88, 19.898], [-5.711, -19.13, 19.898], [-9.424, -17.818, 19.898], [-6.948, -23.068, 19.898], [-4.473, -21.756, 19.898], [-8.186, -20.443, 19.898], [-5.711, -25.694, 19.898], [-9.424, -24.381, 19.898], [-8.805, -15.849, 21.892], [-6.33, -14.536, 21.892], [-3.854, -13.223, 21.892], [-7.567, -18.474, 21.892], [-5.092, -17.161, 21.892], [-8.805, -22.412, 21.892], [-6.33, -21.099, 21.892], [-3.854, -19.787, 21.892], [-7.567, -25.038, 21.892], [-5.092, -23.725, 21.892]]}, "structure_relaxed_by_DFT": {"cell_angstrom": [[-6.188, 0.0, 0.0], [0.0, -13.127, 0.0], [0.0, 0.0, 27.392]], "elements": ["Si", "Si", "Si", "Co", "Co", "Co", "Si", "Si", "Si", "Co", "Co", "Co", "Co", "Co", "Co", "Co", "Co", "Co", "Si", "Si", "Si", "Si", "Si", "Si", "Si", "Si", "Si", "Co", "Co", "Co", "Si", "Si", "Si", "Co", "Co", "Co", "Co", "Co", "Co", "Co", "Co", "Co", "Si", "Si", "Si", "Si", "Si", "Si", "Si", "Si", "Si", "Co", "Co", "Co", "Si", "Si", "Si", "Co", "Co", "Co", "Co", "Co", "Co", "Co", "Co", "Co", "Si", "Si", "Si", "Si", "Si", "Si", "Al", "Al", "Al", "Al", "Al", "Al", "Al", "Al", "Al", "Al", "Al", "Al", "Al", "Al", "Al", "Al", "Al", "Al", "Al", "Al", "Al", "Al", "Al", "Al", "Al", "Al", "Al", "Al", "Al", "Al", "Al", "Al", "Al", "Al", "Al", "Al", "Al", "Al", "Al", "Al"], "positions_angstrom": [[-2.959, -6.095, 5.5], [-2.959, -1.719, 5.5], [-2.959, -10.471, 5.5], [-2.418, -8.262, 6.094], [-2.418, -3.887, 6.094], [-2.418, -12.638, 6.094], [-0.535, -7.01, 6.042], [-0.535, -2.634, 6.042], [-0.535, -11.386, 6.042], [-0.067, -4.866, 6.728], [-0.067, -0.49, 6.728], [-0.067, -9.242, 6.728], [-4.607, -7.004, 6.892], [-4.607, -2.628, 6.892], [-4.607, -11.379, 6.892], [-2.205, -6.088, 7.656], [-2.205, -1.712, 7.656], [-2.205, -10.463, 7.656], [-4.101, -4.767, 7.426], [-4.101, -0.392, 7.426], [-4.101, -9.143, 7.426], [-1.541, -8.329, 8.167], [-1.541, -3.953, 8.167], [-1.541, -12.705, 8.167], [-6.16, -6.151, 8.536], [-6.16, -1.776, 8.536], [-6.16, -10.527, 8.536], [-5.522, -8.279, 9.136], [-5.522, -3.904, 9.136], [-5.522, -12.655, 9.136], [-3.682, -6.968, 9.112], [-3.682, -2.592, 9.112], [-3.682, -11.343, 9.112], [-3.094, -4.831, 9.768], [-3.094, -0.456, 9.768], [-3.094, -9.207, 9.768], [-1.54, -7.003, 10.052], [-1.538, -2.636, 10.052], [-1.531, -11.392, 10.036], [-5.293, -6.091, 10.689], [-5.289, -1.716, 10.668], [-5.277, -10.482, 10.661], [-0.972, -4.782, 10.667], [-0.962, -0.406, 10.659], [-0.959, -9.152, 10.64], [-4.641, -8.308, 11.259], [-4.652, -3.954, 11.242], [-4.634, -12.704, 11.27], [-3.103, -6.146, 11.676], [-3.08, -1.763, 11.638], [-3.108, -10.548, 11.603], [-2.45, -8.279, 12.157], [-2.454, -3.928, 12.206], [-2.435, -12.668, 12.198], [-0.557, -6.948, 12.286], [-0.57, -2.584, 12.256], [-0.518, -11.35, 12.212], [-0.032, -4.813, 12.914], [0.027, -0.444, 12.868], [0.045, -9.207, 12.805], [-4.64, -7.045, 13.209], [-4.626, -2.645, 13.094], [-4.603, -11.421, 13.212], [-2.174, -6.096, 13.905], [-2.174, -1.654, 13.826], [-2.136, -10.445, 13.659], [-4.101, -4.794, 13.691], [-4.05, -0.424, 13.768], [-4.027, -9.201, 13.723], [-1.489, -8.36, 14.168], [-1.621, -3.887, 14.322], [-1.423, -12.525, 14.263], [-6.236, -15.115, 14.91], [-3.805, -15.76, 15.387], [-8.373, -13.852, 16.146], [-6.116, -18.757, 15.249], [-9.389, -18.184, 16.02], [-6.242, -23.423, 15.019], [-4.786, -21.075, 15.715], [-8.147, -20.408, 16.197], [-5.438, -25.79, 15.731], [-9.43, -24.149, 15.654], [-8.837, -15.916, 17.851], [-6.324, -14.534, 17.76], [-3.92, -13.14, 17.937], [-7.494, -18.454, 17.895], [-5.17, -17.126, 17.603], [-8.836, -22.463, 17.809], [-6.336, -21.147, 17.919], [-3.907, -19.816, 17.969], [-7.572, -24.964, 17.785], [-5.137, -23.672, 17.63], [-6.958, -16.515, 19.818], [-4.482, -15.202, 19.818], [-8.195, -13.89, 19.818], [-5.72, -19.141, 19.818], [-9.433, -17.828, 19.818], [-6.958, -23.079, 19.818], [-4.482, -21.766, 19.818], [-8.195, -20.453, 19.818], [-5.72, -25.704, 19.818], [-9.433, -24.391, 19.818], [-8.814, -15.859, 21.812], [-6.339, -14.546, 21.812], [-3.864, -13.233, 21.812], [-7.576, -18.484, 21.812], [-5.101, -17.172, 21.812], [-8.814, -22.422, 21.812], [-6.339, -21.11, 21.812], [-3.864, -19.797, 21.812], [-7.576, -25.048, 21.812], [-5.101, -23.735, 21.812]]}, "work_of_adhesion_is_capped": "The calculated work to part is larger than the metal's own work of cohesion, so the work of adhesion is the latter. The work to part is the interface's, and a margin of under about 0.1 J/m² doesn't settle which would break first.", "notes_on_the_results": {"warnings": ["The first layer's atoms have moved sideways against one another by 0.7 Å in rms, so that layer has turned or rearranged under the rest of the film, and the results are for that structure. In PET-MAD this placing takes 2.15 J/m² to part, against a median of 2.07 for all 16.", "By PET-MAD's energies of known phases, these two would react, by 0.09 eV an atom. This is their contact before any new phase has grown."]}, "run_times": ["search of a film's placings with PET-MAD (112 atoms): 139 s on 16 vCPUs (AMD EPYC).", "r²SCAN+rVV10 relaxation of a slab, 5 runs (40 to 112 atoms): 24 to 399 s each on 16 vCPUs (Intel Xeon)."]}